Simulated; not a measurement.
{"formula": "Zn3In2O6", "space_group": "P2_1/m", "property": "orbital make-up of the electronic states", "method": {"name": "r²SCAN, with Löwdin's projections of the states", "program": "our DFT code", "known_error": "In our tests on 61 crystals, our DFT code and VASP agreed within 0.05 eV on a centre and 1 point on a share nine times in ten, but another choice of orbitals often changes a share by 10 to 60% of itself, and typically moves a centre by 0.1 eV, or by 0.3 for an early metal's d and 0.7 for a metal's p."}, "notes": ["Our DFT code projects the states on free atoms' orbitals, made orthogonal by Löwdin's method, and our own script averages over energy, so counts and shares are approximate.", "A shell's centre is the mean energy of the middle 80% of its filled states, over all its element's atoms, and its marks are the means around their 10% and 90% points. Its count includes its share of the bonds, so a formally empty shell has one too.", "What a shell has below the lowest energy that is counted, as in the 2s bands of N, O and F, is left out, so its count can be short.", "In our tests against measurement (in arXiv:1505.05245 and arXiv:2007.11150), r²SCAN put the d states of Zn and Cd 1.6 to 3.2 eV too high.", "Energies are from the valence-band top, and states are counted down to −12 eV, or −17 for Zn 3d and In 5s. A shell may have gaps between its marks, so its centre is a mean and needn't be a level. Weight in a distant band can pull a mark far out, and the centre too.", "The shares of the highest filled and the lowest empty state are means over any states that are degenerate with them. Those within 0.3 eV can differ, since a flatter band nearby can outweigh that state.", "These states are calculated without spin–orbit coupling, which would split In 5p.", "The remaining notes are on the crystal's structure and ground state.", "The gap of an oxide of Zn, Cd, In or tetravalent Sn in r²SCAN is often half the real one."], "caution": "Some of these results are doubtful; see the notes after them.", "values": {"filled_shells": {"Zn 3d": {"electrons_per_atom": 9.9, "centre_eV": -4.3, "lower_mark_eV": -5.4, "upper_mark_eV": -2.0}, "In 5s": {"electrons_per_atom": 0.6, "centre_eV": -4.99, "lower_mark_eV": -6.1, "upper_mark_eV": -2.9}, "In 5p": {"electrons_per_atom": 0.8, "centre_eV": -3.44, "lower_mark_eV": -5.5, "upper_mark_eV": -1.6}, "O 2p": {"electrons_per_atom": 5.1, "centre_eV": -2.66, "lower_mark_eV": -5.4, "upper_mark_eV": -0.6}}, "shares_within_0.3_eV_of_the_valence_band_top_percent": {"O 2p": 77, "Zn 3d": 20, "In 5p": 1, "the rest": 3}, "shares_within_0.3_eV_of_the_conduction_band_bottom_percent": {"In 5s": 29, "O 2p": 10, "In 5p": 1, "Zn 3d": 1, "the rest": 59}, "shares_of_the_highest_filled_state_percent": {"O 2p": 74, "Zn 3d": 24, "the rest": 2}, "shares_of_the_lowest_empty_state_percent": {"In 5s": 31, "O 2p": 3, "the rest": 65}}, "structure": {"cell": {"a": 5.84, "b": 6.751, "c": 14.114, "beta": 97.89}, "sites": [["Zn", "2e", 0.2312, 0.25, 0.2131], ["Zn", "2e", 0.3548, 0.25, 0.5907], ["Zn", "4f", 0.1343, 0.0009, 0.4097], ["Zn", "4f", 0.2599, 0.5036, 0.7862], ["In", "2a", 0, 0, 0], ["In", "2e", 0.4984, 0.25, 0.9985], ["In", "2e", 0.6306, 0.25, 0.4019], ["In", "2e", 0.7533, 0.25, 0.7665], ["O", "2e", 0.1879, 0.25, 0.0725], ["O", "2e", 0.3001, 0.25, 0.4283], ["O", "2e", 0.3918, 0.25, 0.7465], ["O", "2e", 0.5768, 0.25, 0.2491], ["O", "2e", 0.6956, 0.25, 0.5986], ["O", "2e", 0.8061, 0.25, 0.9201], ["O", "4f", 0.0763, 0.0139, 0.2552], ["O", "4f", 0.1881, 0.0031, 0.5725], ["O", "4f", 0.308, 0.5031, 0.9268]], "relaxed_in": "r²SCAN", "starting_structure": "a calculated one from the Alexandria database"}, "ground_state": {"method": "r²SCAN", "program": "our DFT code", "energy_above_hull_meV_per_atom": 40, "magnetic_order": "none"}, "notes_on_the_results": {"notes": ["The rest of the states lies in shells that aren't named, such as most elements' outer s, or in no orbital, as between the atoms. At the conduction-band bottom it is so large that the named shells are a poor description. Most metals' empty p shells aren't projected on, so their neighbours' counts and shares take in part of that weight."]}, "run_times": {"this_property": ["Our DFT code, r²SCAN single point with density of states (44 atoms, 60 k-points, 320-point k-mesh for the density of states): 2.5 min on 16 vCPUs (AMD EPYC)."]}}